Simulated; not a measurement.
{"formula": "Ag2CO3", "space_group": "P2_1/m", "property": "vacancy", "of": {"defect": "Ag vacancy", "charge": 0}, "method": {"name": "r²SCAN supercell, relaxed in a fixed cell", "program": "dft", "known_error": "In 25 pure metals the vacancy's energy was 0.3 eV from the measured one on average and up to 1.1 eV off, and five vacancies other than O's in compounds with a gap were 0.2 to 1.1 eV too low; no alloy or metallic compound was checked, and of magnetic compounds only two oxides, whose O vacancies were 0.3 and 0.9 eV too high."}, "notes": ["It is in a supercell of 96 atoms that repeats every 11.3 Å.", "In the compound the chemical potential of Ag is at most its element's, and wherever it is lower, the vacancy costs less by as much.", "This functional tends to spread holes that may really be localised, with a distortion and a deep level, and no starting structure was made to localise one.", "Only the neutral defect was calculated, though in a crystal with a gap a charged one may cost less.", "The remaining notes are on the crystal's structure and ground state.", "r²SCAN puts Cu's and Ag's filled d levels too high, so such a compound's gap is typically 0.8 to 1.5 eV too narrow, and can close."], "caution": "Some of these results are doubtful; see the notes after them.", "structure": {"cell": {"a": 3.181, "b": 9.642, "c": 4.904, "beta": 93.62}, "sites": [["Ag", "4f", 0.236, 0.0716, 0.2007], ["C", "2e", 0.797, 0.25, 0.7148], ["O", "2e", 0.9738, 0.25, 0.9603], ["O", "4f", 0.2906, 0.6348, 0.4068]], "relaxed_in": "r²SCAN", "starting_structure": "a measured one from the Crystallography Open Database"}, "values": {"formation_energy_with_its_atom_put_in_its_element_eV": 0.46, "the_same_with_no_atom_moved_eV": 0.82, "element_as": "fcc Ag (space group Fm-3m)", "change_of_net_moment_muB": null}, "ground_state": {"method": "r²SCAN", "program": "dft", "energy_above_hull_meV_per_atom": 0, "magnetic_order": "none"}, "notes_on_the_results": {"notes": ["Relaxing moves the nearest atoms: 3 O by 0.01 Å outwards on average.", "It has no moment in this cell, where both spins share an odd number of electrons equally, though a lone vacancy would have at least one unpaired. The crystal's gap in r²SCAN is 0.81 eV, and the vacancy leaves 1.0 holes in the valence band or near it. Electrons or holes crowd the band of so small a cell, and an estimate of that, 0.03 eV, has been taken off the energy.", "A learned potential (PET-OMat) gave DFT its first guess. It also pushed the atoms around this vacancy to look for other minima, and the lowest that it reached in that way led DFT to the same energy as another starting structure. From the undistorted crystal, DFT reached the same energy."]}, "run_times": {"this_property": ["The learned potential PET-OMat, relaxations of a supercell with a vacancy (95 atoms, 1 defect position): 1.9 min on 16 vCPUs (Intel Xeon).", "r²SCAN relaxation in a fixed cell, 4 runs (8 k-points): from 4.9 min (95 atoms, 6 steps) to 8.6 min (95 atoms, 13 steps) on 16 vCPUs, summing to 26 min.", "r²SCAN single point, 9 runs: from 98 s (95 atoms, 8 k-points) to 6.5 min (95 atoms, 8 k-points, spin-polarised) on 16 vCPUs, summing to 36 min.", "r²SCAN single point, 2 runs (12 atoms): 5 s (64 k-points) and 13 s (288 k-points) on 4 vCPUs (AMD EPYC).", "Together these used 17 vCPU-hours.", "Its runs, timed or not, include those on the perfect crystal, but not any shared ones behind its element's energy."]}}